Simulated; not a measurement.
{"material": "Cr(110) on Pd₂Si(10−11) (Fe₂P structure)", "family": "metal films on silicides and a germanide", "design": {"metal": "Cr(110)", "substrate": "Pd2Si(10-11)"}, "interface": "Cr(110) on Pd₂Si(10−11) (Fe₂P structure)", "metal_structure": "bcc", "model": "A clean film on a clean face, at 0 K. It is strained to a common cell with at least six of its atoms to a layer, and never to a smaller one or a multiple of that, even where the two lattices match, so it usually meets the face at many different sites. The work of adhesion is the work to part them, or twice the metal's surface energy if that is less. The contact angle follows from it by the Young–Dupré equation.", "method": "r²SCAN+rVV10 with PAW at 450 eV, in our DFT code. The learned potential PET-MAD searched for the face's reconstruction and the film's placing, and DFT relaxed the lowest that it found, with the ceramic's lower half held and the film's outer layers rigid. There is no dipole correction. Each material's crystal and surface energy, and an insulator's band edges, were calculated once beforehand, and aren't among this design's timed runs.", "check_against_measurements": {"summary": "No measurement of wetting was found for these crystals, so the values are unchecked. On insulating oxides and halides, the same method's changes were 0.73 J/m² off, against 0.84 for predicting none.", "properties": {}}, "warnings": ["This method makes chromium far too magnetic, with 2.4 to 2.8 μB inside test films and a lattice constant of 2.945 Å in our DFT code, and 2.7 μB and 2.950 Å for the crystal in VASP, against a measured 0.62 μB and 2.884 Å (as quoted by Harris-Lee et al. 2021, arXiv:2103.02532). Held nonmagnetic, in cells of other strains, its surface energy was a quarter higher, and its work to part about 0.1 J/m² higher on three oxides and 1.0 higher on one nitride. So its values needn't be real chromium's.", "The pair was screened for reactions by a potential with no spin, which can miss this metal's."], "work_of_adhesion_J_per_m2": 3.29, "work_to_part_J_per_m2": 3.29, "work_to_part_before_sides_relax_J_per_m2": 4.18, "work_to_part_by_PET_MAD_J_per_m2": 3.26, "given_back_as_sides_relax_J_per_m2": {"film": 0.07, "ceramic": 0.82}, "contact_angle_degrees": 87, "metal_surface_energy_J_per_m2": 3.13, "ceramic_surface_energy_mean_of_both_faces_J_per_m2": 1.93, "first_layer_above_highest_ceramic_atom_angstrom": 2.01, "first_layer_to_nearest_ceramic_atom": {"Cr–Pd": {"least_angstrom": 2.54, "mean_angstrom": 2.69, "film_atoms": 14, "film_atoms_near_the_least": 14, "near_means_within_angstrom": 0.35}, "Cr–Si": {"least_angstrom": 2.45, "mean_angstrom": 2.77, "film_atoms": 14, "film_atoms_near_the_least": 6, "near_means_within_angstrom": 0.35}}, "in_the_top_angstrom_of_a_cell_of_the_bare_face": "2 Pd and 2 Si", "area_angstrom2": 85.1, "film_principal_strains": [0.0361, -0.0432], "angle_as_laid_between_film_shortest_in_plane_bond_and_face_shortest_repeat_degrees": 22.2, "k_mesh": [4, 2, 1], "crystals": ["Pd₂Si is indexed in P-62m, with a = 6.460 Å, c = 3.479 Å, as DFT relaxed it. It started from the Crystallography Open Database's entry 9017376, which PET-MAD relaxed first."], "structure_relaxed_by_PET_MAD": {"cell_angstrom": [[-4.493, 5.801, 0.0], [-10.181, -5.801, 0.0], [0.0, 0.0, 26.847]], "elements": ["Pd", "Pd", "Pd", "Pd", "Pd", "Pd", "Si", "Si", "Pd", "Pd", "Si", "Si", "Si", "Si", "Pd", "Pd", "Pd", "Pd", "Pd", "Pd", "Pd", "Pd", "Pd", "Pd", "Si", "Si", "Pd", "Pd", "Si", "Si", "Si", "Si", "Pd", "Pd", "Pd", "Pd", "Pd", "Pd", "Pd", "Pd", "Pd", "Pd", "Si", "Si", "Pd", "Pd", "Si", "Si", "Si", "Si", "Pd", "Pd", "Pd", "Pd", "Cr", "Cr", "Cr", "Cr", "Cr", "Cr", "Cr", "Cr", "Cr", "Cr", "Cr", "Cr", "Cr", "Cr", "Cr", "Cr", "Cr", "Cr", "Cr", "Cr", "Cr", "Cr", "Cr", "Cr", "Cr", "Cr", "Cr", "Cr", "Cr", "Cr", "Cr", "Cr", "Cr", "Cr", "Cr", "Cr", "Cr", "Cr", "Cr", "Cr", "Cr", "Cr", "Cr", "Cr", "Cr", "Cr", "Cr", "Cr", "Cr", "Cr", "Cr", "Cr", "Cr", "Cr", "Cr", "Cr"], "positions_angstrom": [[-10.584, -0.358, 5.5], [-3.247, -0.358, 5.5], [-5.583, 1.277, 5.825], [-8.427, -4.524, 5.825], [-11.185, -4.386, 6.166], [-8.341, 1.415, 6.166], [-9.874, -2.426, 6.376], [-7.03, 3.374, 6.376], [-12.352, -1.913, 6.878], [-5.015, -1.913, 6.878], [-3.288, 1.673, 6.707], [-10.625, 1.673, 6.707], [-14.265, -0.186, 7.255], [-6.928, -0.186, 7.255], [-4.877, 3.381, 7.457], [-7.721, -2.42, 7.457], [-9.458, -0.333, 8.05], [-2.121, -0.333, 8.05], [-4.834, 0.491, 8.306], [-12.172, 0.491, 8.306], [-10.018, -3.676, 8.591], [-7.174, 2.124, 8.591], [-2.618, 2.236, 9.062], [-9.955, 2.236, 9.062], [-11.46, -1.576, 9.264], [-4.123, -1.576, 9.264], [-4.045, 4.774, 9.639], [-6.889, -1.027, 9.639], [-4.971, 2.498, 9.808], [-7.815, -3.303, 9.808], [-1.322, 0.607, 10.335], [-8.659, 0.607, 10.335], [-9.451, -1.668, 10.626], [-6.607, 4.133, 10.625], [-3.69, 0.737, 11.136], [-11.027, 0.738, 11.136], [-6.514, 1.31, 11.198], [-9.358, -4.491, 11.198], [-11.835, -3.046, 11.68], [-8.991, 2.755, 11.679], [-4.336, 3.74, 12.918], [-7.18, -2.06, 12.918], [-12.772, -0.94, 11.474], [-5.435, -0.94, 11.474], [-8.269, 0.672, 13.3], [-0.932, 0.672, 13.3], [-9.285, -3.352, 13.389], [-6.44, 2.448, 13.388], [-3.236, 1.619, 13.45], [-10.573, 1.619, 13.45], [-10.332, -1.23, 13.212], [-2.994, -1.23, 13.212], [-5.334, 0.227, 13.436], [-8.178, -5.574, 13.437], [-20.425, 4.521, 15.33], [-18.634, -0.388, 15.487], [-21.473, 0.424, 15.466], [-22.387, -3.657, 15.343], [-24.177, 1.203, 15.535], [-25.219, -2.951, 15.414], [-17.689, 3.716, 15.346], [-14.135, 0.424, 15.465], [-16.839, 1.203, 15.534], [-19.543, 2.144, 15.343], [-20.533, -2.085, 15.346], [-22.375, 2.85, 15.414], [-23.269, -1.28, 15.33], [-25.972, -0.388, 15.487], [-15.457, 0.787, 17.349], [-18.206, 1.662, 17.342], [-20.949, 2.486, 17.297], [-21.902, -1.67, 17.281], [-19.186, -2.491, 17.314], [-24.648, -0.87, 17.338], [-27.388, 0.0, 17.305], [-19.057, 4.13, 17.281], [-17.311, -0.871, 17.338], [-20.051, 0.0, 17.306], [-25.543, 1.663, 17.342], [-22.795, 0.787, 17.349], [-23.793, -3.314, 17.297], [-16.342, 3.309, 17.314], [-20.445, 4.542, 19.264], [-18.69, -0.43, 19.264], [-21.429, 0.399, 19.264], [-22.412, -3.744, 19.264], [-24.167, 1.228, 19.264], [-25.15, -2.916, 19.264], [-17.707, 3.714, 19.264], [-14.091, 0.399, 19.265], [-16.83, 1.228, 19.265], [-19.568, 2.056, 19.265], [-20.551, -2.087, 19.265], [-22.306, 2.885, 19.265], [-23.289, -1.258, 19.265], [-26.028, -0.43, 19.265], [-15.46, 0.813, 21.347], [-18.199, 1.642, 21.347], [-20.937, 2.47, 21.347], [-21.92, -1.673, 21.347], [-19.182, -2.501, 21.347], [-24.659, -0.844, 21.347], [-27.397, -0.016, 21.347], [-19.076, 4.128, 21.347], [-17.321, -0.844, 21.347], [-20.06, -0.016, 21.347], [-25.536, 1.642, 21.347], [-22.798, 0.813, 21.347], [-23.781, -3.33, 21.347], [-16.338, 3.299, 21.347]]}, "structure_relaxed_by_DFT": {"cell_angstrom": [[-4.493, 5.801, 0.0], [-10.181, -5.801, 0.0], [0.0, 0.0, 26.847]], "elements": ["Pd", "Pd", "Pd", "Pd", "Pd", "Pd", "Si", "Si", "Pd", "Pd", "Si", "Si", "Si", "Si", "Pd", "Pd", "Pd", "Pd", "Pd", "Pd", "Pd", "Pd", "Pd", "Pd", "Si", "Si", "Pd", "Pd", "Si", "Si", "Si", "Si", "Pd", "Pd", "Pd", "Pd", "Pd", "Pd", "Pd", "Pd", "Pd", "Pd", "Si", "Si", "Pd", "Pd", "Si", "Si", "Si", "Si", "Pd", "Pd", "Pd", "Pd", "Cr", "Cr", "Cr", "Cr", "Cr", "Cr", "Cr", "Cr", "Cr", "Cr", "Cr", "Cr", "Cr", "Cr", "Cr", "Cr", "Cr", "Cr", "Cr", "Cr", "Cr", "Cr", "Cr", "Cr", "Cr", "Cr", "Cr", "Cr", "Cr", "Cr", "Cr", "Cr", "Cr", "Cr", "Cr", "Cr", "Cr", "Cr", "Cr", "Cr", "Cr", "Cr", "Cr", "Cr", "Cr", "Cr", "Cr", "Cr", "Cr", "Cr", "Cr", "Cr", "Cr", "Cr", "Cr", "Cr"], "positions_angstrom": [[-10.584, -0.358, 5.5], [-3.247, -0.358, 5.5], [-5.583, 1.277, 5.825], [-8.427, -4.524, 5.825], [-11.185, -4.386, 6.166], [-8.341, 1.415, 6.166], [-9.874, -2.426, 6.376], [-7.03, 3.374, 6.376], [-12.352, -1.913, 6.878], [-5.015, -1.913, 6.878], [-3.288, 1.673, 6.707], [-10.625, 1.673, 6.707], [-14.265, -0.186, 7.255], [-6.928, -0.186, 7.255], [-4.877, 3.381, 7.457], [-7.721, -2.42, 7.457], [-9.458, -0.333, 8.05], [-2.121, -0.333, 8.05], [-4.834, 0.491, 8.306], [-12.172, 0.491, 8.306], [-10.018, -3.676, 8.591], [-7.174, 2.124, 8.591], [-2.618, 2.236, 9.062], [-9.955, 2.236, 9.062], [-11.46, -1.576, 9.264], [-4.123, -1.576, 9.264], [-4.052, 4.761, 9.644], [-6.896, -1.039, 9.644], [-4.985, 2.505, 9.777], [-7.829, -3.295, 9.777], [-1.31, 0.603, 10.304], [-8.648, 0.603, 10.304], [-9.452, -1.663, 10.61], [-6.608, 4.137, 10.61], [-3.673, 0.728, 11.109], [-11.01, 0.728, 11.109], [-6.488, 1.282, 11.159], [-9.332, -4.519, 11.159], [-11.755, -3.089, 11.673], [-8.911, 2.712, 11.673], [-4.334, 3.679, 12.856], [-7.178, -2.122, 12.856], [-12.719, -0.988, 11.449], [-5.382, -0.989, 11.449], [-8.249, 0.607, 13.291], [-0.912, 0.607, 13.291], [-9.313, -3.361, 13.278], [-6.469, 2.439, 13.278], [-3.194, 1.577, 13.371], [-10.531, 1.577, 13.371], [-10.334, -1.229, 13.203], [-2.996, -1.229, 13.203], [-5.336, 0.222, 13.399], [-8.18, -5.578, 13.399], [-20.416, 4.562, 15.308], [-18.622, -0.333, 15.504], [-21.429, 0.502, 15.49], [-22.378, -3.668, 15.35], [-24.144, 1.277, 15.554], [-25.173, -2.886, 15.41], [-17.651, 3.772, 15.271], [-14.092, 0.502, 15.49], [-16.807, 1.277, 15.554], [-19.534, 2.132, 15.35], [-20.495, -2.028, 15.271], [-22.329, 2.914, 15.41], [-23.26, -1.239, 15.308], [-25.959, -0.333, 15.504], [-15.438, 0.861, 17.536], [-18.185, 1.722, 17.52], [-20.914, 2.541, 17.49], [-21.889, -1.624, 17.459], [-19.165, -2.438, 17.505], [-24.627, -0.813, 17.515], [-27.372, 0.046, 17.498], [-19.045, 4.177, 17.459], [-17.29, -0.813, 17.515], [-20.035, 0.046, 17.498], [-25.522, 1.722, 17.52], [-22.775, 0.861, 17.536], [-23.758, -3.26, 17.49], [-16.321, 3.363, 17.505], [-20.423, 4.597, 19.592], [-18.668, -0.375, 19.592], [-21.406, 0.454, 19.592], [-22.39, -3.689, 19.592], [-24.145, 1.283, 19.592], [-25.128, -2.861, 19.592], [-17.685, 3.769, 19.592], [-14.069, 0.454, 19.592], [-16.807, 1.283, 19.592], [-19.546, 2.111, 19.592], [-20.529, -2.032, 19.592], [-22.284, 2.94, 19.592], [-23.267, -1.203, 19.592], [-26.005, -0.375, 19.592], [-15.438, 0.868, 21.675], [-18.177, 1.697, 21.675], [-20.915, 2.526, 21.675], [-21.898, -1.618, 21.675], [-19.16, -2.446, 21.675], [-24.636, -0.789, 21.675], [-27.375, 0.04, 21.675], [-19.054, 4.183, 21.675], [-17.299, -0.789, 21.675], [-20.037, 0.04, 21.675], [-25.514, 1.697, 21.675], [-22.776, 0.868, 21.675], [-23.759, -3.275, 21.675], [-16.316, 3.354, 21.675]]}, "run_times": ["search of a film's placings with PET-MAD (110 atoms): 69 s on 16 vCPUs (Intel Xeon).", "r²SCAN+rVV10 relaxation of a slab in our DFT code (110 atoms): 354 s on 60 vCPUs (AMD EPYC).", "r²SCAN+rVV10 relaxation of a slab in our DFT code, 6 runs (54 to 56 atoms): 41 to 623 s each on 16 vCPUs (AMD EPYC, Intel Xeon)."]}